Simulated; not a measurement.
{"formula": "Rb5O2Cl2", "space_group": "C2/m", "property": "magnetic ground state among collinear orders", "method": {"name": "r²SCAN+rVV10", "program": "dft", "known_error": "On oxides and halides that come out as metals without a U in our tests, it told rightly whether a magnet has a net moment or is an antiferromagnet in 25 of 44, and gave moments to 32 of 38 that have no magnetic order. Its competing phases and elements may have used any of our builds. Put on one zero, their energies agreed within 0.13 meV per atom in nine of ten, but about one magnetic run in fifty ended in another state."}, "notes": ["The moments are spins alone, and a site's is that within a sphere whose radius is about 0.4 of its atom's shortest bond.", "Without a U, r²SCAN+rVV10 can turn an insulating oxide or halide with moments into a metal.", "r²SCAN+rVV10 can give a metal moments that are too large, or that the real one lacks, and can choose the wrong order."], "caution": "Some of these results are doubtful; see the notes after them.", "values": {"magnetic_order": "antiferromagnetic", "kind_of_order_is_decided_in_this_method": false, "net_moment_μB_per_formula_unit": 0.0, "site_moments_μB": {"O": [0.49, -0.49]}, "list_of_orders": [{"order": "the ground state's order (spins opposed in all of the O–O pairs at 4.25 Å, none at 4.52 Å and all at 5.77 Å)", "energy_meV_per_magnetic_atom": -0.6}, {"order": "spins opposed in all of the O–O pairs at 4.25 Å, all at 4.52 Å and none at 5.77 Å", "energy_meV_per_magnetic_atom": -0.6}, {"order": "spins opposed in none of the O–O pairs at 4.25 Å, none at 4.52 Å and all at 5.77 Å", "energy_meV_per_magnetic_atom": 0.0}, {"order": "spins opposed in none of the O–O pairs at 4.25 Å, all at 4.52 Å and none at 5.77 Å", "energy_meV_per_magnetic_atom": 0.0}, {"order": "parallel spins", "energy_meV_per_magnetic_atom": 0}]}, "structure": {"cell": {"a": 14.843, "b": 5.262, "c": 8.529, "beta": 124.6}, "sites": [["Rb", "2a", 0, 0, 0], ["Rb", "4i", 0.1185, 0, 0.7358], ["Rb", "4i", 0.3529, 0, 0.6078], ["O", "4i", 0.1162, 0, 0.409], ["Cl", "4i", 0.3783, 0, 0.037]], "relaxed_in": "r²SCAN+rVV10", "starting_structure": "a calculated one from the Alexandria database"}, "ground_state": {"method": "r²SCAN+rVV10", "program": "dft", "energy_above_hull_meV_per_atom": 80}, "notes_on_the_results": {"notes": ["By their coarse meshes of k-points, the list's energies can be several meV off.", "The magnetic order is undecided, since the lowest states are too close to rank with confidence. One of them has a net moment of 1.0 μB per formula unit, and the values are for another. Spins are opposed in all of the O–O pairs at 4.25 Å and in none at 4.52 Å.", "This is the lowest state found from 14 collinear starts. The list's distances and energies, per O, are from rougher runs with fewer k-points, on the structure relaxed from parallel spins. With the full k-points, and relaxed only where that promised a gain, this state lies 0.6 meV per O below parallel spins. Relaxing this order promised next to no gain, so its structure is the one to which the parallel start relaxed. The list leaves out further states, from 0.0 up."]}}